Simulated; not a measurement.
{"material": "amorphous Al₁O₁.₂₉N₀.₁₄ on Si₃Ge", "family": "amorphous insulators on silicon, germanium and other cubic channels", "design": {"channel": "Si3Ge", "host": "Al", "guest": "Al", "share": 0.1, "nitrogen": 0.1}, "what": "one periodic stack of amorphous Al₁O₁.₂₉N₀.₁₄ and Si₃Ge(001), with two interfaces", "formula": "Al58Ge24N10O88Si64", "method": "A stack is periodic, with two abrupt interfaces on Si₃Ge(001), and has no native oxide, interlayer, hydrogen or fixed charge. The insulator has just enough extra anions to take the electrons of the faces' cut bonds. The channel is an unstrained, ordered cell of eight atoms, and not a random alloy. The insulator was melted and quenched between the faces by the learned potential PET-MAD, with every mass set to 25 u, under restraints that keep the channel whole, its back bonds free of anions, the anions apart and the film unpolarised. Then r²SCAN relaxed it for up to about eight steps at one k-point, with the channel's inner planes held, and lined up the two sides by the potentials at their atoms. The insulator's edges are medians over 6 cells of the glass alone, which PET-MAD quenched and r²SCAN relaxed. They are from PBE0 with 1/ε∞ of exact exchange, in one snapshot of PET-MAD's zero-point and 300 K vibrations. The channel's edges are HSE06's at r²SCAN's lattice, with the valence edge raised as spin–orbit coupling raises r²SCAN's. The code is our DFT code, but for the channel's lattice and spin–orbit shift and the glass's ε∞, which are VASP's.", "check_against_measurements": {"summary": "This method failed its check, against internal photoemission from one group on 12 channels and photoemission from seven groups on silicon. Between channels, a change in the insulator's conduction edge over the channel's valence edge was 0.68 eV off (root mean square), where 0.5 was allowed and predicting no change gives 0.70. A change of insulator was 0.69 eV off for electrons, against 0.64, and 0.87 for holes, against 0.92. Without silica, both were about twice as far off as predicting no change. Against internal photoemission, the conduction edges of insulators other than silica lay 0.5 eV too low on silicon, on average, and 0.5 eV too high on germanium. Barriers for holes were 0.7 eV too high on average, and Al₂O₃'s and HfO₂'s on silicon 0.9 to 2.3 eV too high. Nine of the alloy channels weren't compared, SiGe among them. The channel's gap, which the barrier for electrons subtracts, is unchecked, as are the density, the permittivity and the bonds.", "properties": {}}, "caveats": ["The potential feels no long-range field, and it sets where the ions near the interface end up, and so the interface's dipole. Melting eight pairs again in r²SCAN moved their mean barriers by up to 0.7 eV, and the standard errors leave that out.", "A stack has a gap if r²SCAN gives it over 0.3 eV at its one k-point. The others are averaged in, and the mean is unsound if they are the majority.", "By our own rule, a cell is partly crystallised if its cations' strongest Bragg peak is over half a perfect crystal's. Glassy ones have 0.15 to 0.4 of it, and some lie between.", "The hybrid's gaps of these glasses can miss those of real films by about 2 eV either way. Silica's is 9.9 eV against a measured 8.9 (Afanas'ev and Stesmans, 2000)."], "against_photoemission": "This very pair wasn't compared. In the check's Al₂O₃ on Si, the insulator's conduction edge over the channel's valence edge is 1.37 eV below the median of 4 series of measurements (whose values span 0.6 eV), and the barrier for holes is 1.87 eV above the median of 6 series of measurements (whose values span 1.0 eV). Nitrogen moves the valence edge, and this design may miss by another amount.", "this_stack": {"electron_barrier_ev": null, "hole_barrier_ev": null, "r2scan_gap_at_one_k_point_ev": 0.023}, "mean_of_all_stacks": {"electron_barrier_ev": null, "hole_barrier_ev": null, "percent_with_a_gap": 80.0}, "partly_crystallised": false, "strongest_bragg_peak_of_the_cations": 0.183, "mean_atom_of_the_channel_faces": {"bonds_to_insulator_anions": 1.875, "bonds_to_insulator_cations": 0.0, "bonds_along_the_face": 0.0, "share_with_under_four_bonds": 0.125}, "largest_force_left_ev_angstrom": 0.103, "quench_ps": 13.8, "structure_from_learned_potential": {"lattice_angstrom": [[10.99, 0.0, 0.0], [0.0, 10.99, 0.0], [0.0, 0.0, 30.801]], "sites_fractional": [["Si", 0.9726, 0.9579, 0.4484], ["Si", 0.2739, 0.2739, 0.4476], ["Si", 0.9812, 0.5034, 0.4461], ["Si", 0.318, 0.8044, 0.4571], ["Si", 0.5035, 0.0113, 0.4364], ["Si", 0.7134, 0.2029, 0.4477], ["Si", 0.4835, 0.4709, 0.4614], ["Si", 0.7469, 0.7756, 0.4351], ["Ge", 0.1252, 0.3835, 0.4057], ["Si", 0.3698, 0.1363, 0.399], ["Ge", 0.1377, 0.8663, 0.4083], ["Si", 0.3895, 0.6308, 0.4127], ["Ge", 0.6181, 0.3689, 0.4084], ["Si", 0.8761, 0.1174, 0.4054], ["Ge", 0.6222, 0.8888, 0.3898], ["Si", 0.8715, 0.6304, 0.4006], ["Si", 0.9994, 0.2489, 0.36], ["Ge", 0.246, 0.0005, 0.3576], ["Si", 0.0067, 0.7501, 0.3581], ["Ge", 0.256, 0.5141, 0.3609], ["Si", 0.5011, 0.2531, 0.3566], ["Ge", 0.7616, 0.0112, 0.3524], ["Si", 0.4965, 0.7431, 0.3571], ["Ge", 0.7454, 0.4944, 0.3589], ["Si", 0.1236, 0.1264, 0.3122], ["Si", 0.3764, 0.3736, 0.3122], ["Si", 0.1236, 0.6264, 0.3122], ["Si", 0.3764, 0.8736, 0.3122], ["Si", 0.6236, 0.1264, 0.3122], ["Si", 0.8764, 0.3736, 0.3122], ["Si", 0.6236, 0.6264, 0.3122], ["Si", 0.8764, 0.8736, 0.3122], ["Si", 0.9986, 0.0014, 0.2686], ["Si", 0.2514, 0.2486, 0.2686], ["Si", 0.9986, 0.5014, 0.2686], ["Si", 0.2514, 0.7486, 0.2686], ["Si", 0.4986, 0.0014, 0.2686], ["Si", 0.7514, 0.2486, 0.2686], ["Si", 0.4986, 0.5014, 0.2686], ["Si", 0.7514, 0.7486, 0.2686], ["Ge", 0.1236, 0.3736, 0.224], ["Si", 0.3764, 0.1264, 0.224], ["Ge", 0.1236, 0.8736, 0.224], ["Si", 0.3764, 0.6264, 0.224], ["Ge", 0.6236, 0.3736, 0.224], ["Si", 0.8764, 0.1264, 0.224], ["Ge", 0.6236, 0.8736, 0.224], ["Si", 0.8764, 0.6264, 0.224], ["Si", 0.9986, 0.2486, 0.1784], ["Ge", 0.2514, 0.0014, 0.1784], ["Si", 0.9986, 0.7486, 0.1784], ["Ge", 0.2514, 0.5014, 0.1784], ["Si", 0.4986, 0.2486, 0.1784], ["Ge", 0.7514, 0.0014, 0.1784], ["Si", 0.4986, 0.7486, 0.1784], ["Ge", 0.7514, 0.5014, 0.1784], ["Si", 0.1236, 0.1264, 0.1338], ["Si", 0.3764, 0.3736, 0.1338], ["Si", 0.1236, 0.6264, 0.1338], ["Si", 0.3764, 0.8736, 0.1338], ["Si", 0.6236, 0.1264, 0.1338], ["Si", 0.8764, 0.3736, 0.1338], ["Si", 0.6236, 0.6264, 0.1338], ["Si", 0.8764, 0.8736, 0.1338], ["Si", 0.994, 0.0038, 0.0885], ["Si", 0.2527, 0.2503, 0.0907], ["Si", 0.9952, 0.5012, 0.09], ["Si", 0.258, 0.7442, 0.0896], ["Si", 0.5023, 0.9951, 0.0894], ["Si", 0.761, 0.2448, 0.0901], ["Si", 0.4944, 0.5044, 0.0904], ["Si", 0.7486, 0.7544, 0.0887], ["Ge", 0.1234, 0.3747, 0.0468], ["Si", 0.3842, 0.1295, 0.0483], ["Ge", 0.1182, 0.8631, 0.0497], ["Si", 0.3788, 0.6235, 0.0403], ["Ge", 0.6291, 0.3764, 0.0532], ["Si", 0.8727, 0.1247, 0.0387], ["Ge", 0.6296, 0.8796, 0.0396], ["Si", 0.878, 0.6343, 0.0459], ["Si", 0.0337, 0.2314, 0.9996], ["Ge", 0.2331, 0.0121, 0.0099], ["Si", 0.0155, 0.7362, 0.9992], ["Ge", 0.2223, 0.5158, 0.9968], ["Si", 0.519, 0.2507, 0.0072], ["Ge", 0.7285, 0.0258, 0.9869], ["Si", 0.5212, 0.73, 0.9952], ["Ge", 0.7333, 0.5157, 0.004], ["Al", 0.2472, 0.4688, 0.5834], ["O", 0.5782, 0.8136, 0.6278], ["Al", 0.08, 0.1087, 0.6929], ["Al", 0.8319, 0.462, 0.7645], ["O", 0.4831, 0.1718, 0.8156], ["Al", 0.0778, 0.109, 0.8342], ["O", 0.139, 0.8366, 0.5707], ["O", 0.577, 0.24, 0.7387], ["O", 0.147, 0.0834, 0.5604], ["Al", 0.8659, 0.6784, 0.684], ["O", 0.4599, 0.7857, 0.9504], ["Al", 0.3243, 0.4228, 0.8187], ["Al", 0.5917, 0.6013, 0.7442], ["O", 0.139, 0.966, 0.8212], ["Al", 0.38, 0.6368, 0.8665], ["O", 0.7091, 0.7857, 0.9144], ["O", 0.0259, 0.1461, 0.6412], ["O", 0.5445, 0.9364, 0.732], ["O", 0.9684, 0.1982, 0.7225], ["N", 0.0444, 0.9677, 0.7214], ["O", 0.5386, 0.4865, 0.6993], ["O", 0.6477, 0.7366, 0.7768], ["O", 0.7918, 0.4408, 0.5611], ["Al", 0.7426, 0.4448, 0.6189], ["O", 0.6633, 0.4666, 0.7671], ["Al", 0.8362, 0.261, 0.845], ["O", 0.855, 0.8581, 0.4632], ["O", 0.2946, 0.1626, 0.6269], ["Al", 0.5892, 0.4189, 0.8679], ["O", 0.3779, 0.1625, 0.5408], ["Al", 0.5139, 0.9515, 0.6201], ["O", 0.5335, 0.0746, 0.6622], ["Al", 0.4036, 0.9297, 0.7603], ["O", 0.3677, 0.3855, 0.67], ["O", 0.015, 0.605, 0.6721], ["Al", 0.9327, 0.6859, 0.7841], ["Al", 0.015, 0.2917, 0.7648], ["O", 0.9607, 0.709, 0.5235], ["Al", 0.6113, 0.6554, 0.9097], ["Al", 0.0911, 0.689, 0.5588], ["Al", 0.3992, 0.3806, 0.9314], ["O", 0.634, 0.7013, 0.7006], ["O", 0.466, 0.9155, 0.8146], ["Al", 0.2712, 0.2117, 0.7546], ["O", 0.244, 0.4503, 0.9439], ["Al", 0.6831, 0.8393, 0.7306], ["Al", 0.322, 0.7845, 0.558], ["O", 0.4838, 0.4157, 0.8248], ["Al", 0.6408, 0.3632, 0.7068], ["Al", 0.4971, 0.4175, 0.6324], ["Al", 0.8455, 0.9556, 0.8164], ["O", 0.4349, 0.607, 0.7553], ["Al", 0.0513, 0.9572, 0.5494], ["N", 0.9323, 0.8228, 0.9691], ["O", 0.7797, 0.9652, 0.7585], ["O", 0.7984, 0.3722, 0.7149], ["Al", 0.8851, 0.7898, 0.9146], ["O", 0.1269, 0.1594, 0.8861], ["O", 0.0857, 0.6896, 0.7627], ["O", 0.2699, 0.9707, 0.9541], ["O", 0.7906, 0.2163, 0.9066], ["O", 0.8726, 0.5631, 0.8122], ["N", 0.6367, 0.319, 0.6454], ["O", 0.0261, 0.9919, 0.4947], ["Al", 0.0112, 0.4837, 0.6323], ["Al", 0.5883, 0.8076, 0.8215], ["Al", 0.6356, 0.1923, 0.921], ["O", 0.6085, 0.1, 0.4593], ["Al", 0.1719, 0.3172, 0.909], ["Al", 0.8704, 0.2603, 0.6836], ["N", 0.8986, 0.3616, 0.635], ["O", 0.4462, 0.3647, 0.9859], ["O", 0.2426, 0.6288, 0.5725], ["O", 0.9111, 0.3889, 0.8773], ["Al", 0.2482, 0.2881, 0.654], ["O", 0.9137, 0.1112, 0.829], ["O", 0.4834, 0.7388, 0.5432], ["O", 0.8907, 0.9289, 0.5613], ["O", 0.2377, 0.3754, 0.8618], ["Al", 0.8251, 0.8113, 0.525], ["O", 0.5262, 0.7127, 0.8617], ["Al", 0.6316, 0.6739, 0.6435], ["O", 0.9188, 0.4694, 0.4941], ["O", 0.2935, 0.7702, 0.879], ["Al", 0.7516, 0.0201, 0.5634], ["O", 0.1605, 0.4151, 0.6291], ["O", 0.7883, 0.1136, 0.6774], ["Al", 0.286, 0.6642, 0.7681], ["Al", 0.5671, 0.2962, 0.7957], ["Al", 0.1319, 0.2221, 0.5302], ["O", 0.6516, 0.7329, 0.4718], ["O", 0.7858, 0.6023, 0.643], ["O", 0.1966, 0.2212, 0.7038], ["O", 0.8612, 0.6205, 0.7373], ["N", 0.3484, 0.9983, 0.8782], ["N", 0.4396, 0.9029, 0.4699], ["Al", 0.4859, 0.052, 0.85], ["O", 0.296, 0.585, 0.8208], ["N", 0.6156, 0.1608, 0.979], ["Al", 0.3711, 0.3159, 0.5351], ["Al", 0.0853, 0.5695, 0.7225], ["N", 0.2749, 0.8319, 0.7753], ["Al", 0.2795, 0.8906, 0.8358], ["O", 0.3711, 0.9285, 0.5884], ["Al", 0.8566, 0.3371, 0.5242], ["O", 0.1382, 0.2076, 0.7907], ["Al", 0.8747, 0.9844, 0.7117], ["O", 0.6003, 0.0546, 0.8926], ["O", 0.5391, 0.3148, 0.9079], ["O", 0.117, 0.6352, 0.9836], ["Al", 0.5604, 0.8322, 0.5046], ["Al", 0.5209, 0.0966, 0.7178], ["O", 0.9294, 0.6548, 0.8927], ["Al", 0.3031, 0.0793, 0.5803], ["O", 0.0299, 0.439, 0.7458], ["O", 0.6894, 0.9128, 0.5252], ["O", 0.1751, 0.2025, 0.4769], ["O", 0.7446, 0.6746, 0.5462], ["O", 0.0041, 0.5651, 0.582], ["O", 0.3066, 0.2374, 0.9297], ["O", 0.9829, 0.2618, 0.5474], ["O", 0.8859, 0.3261, 0.7951], ["O", 0.2093, 0.3592, 0.5433], ["O", 0.3695, 0.0839, 0.7438], ["Al", 0.0982, 0.8753, 0.768], ["Al", 0.6695, 0.1515, 0.6345], ["O", 0.2438, 0.5689, 0.7211], ["O", 0.6162, 0.6231, 0.9726], ["Al", 0.3799, 0.4767, 0.7193], ["O", 0.8024, 0.4316, 0.9633], ["O", 0.6952, 0.5351, 0.8831], ["O", 0.5461, 0.5135, 0.5065], ["O", 0.6948, 0.9156, 0.8364], ["O", 0.8216, 0.836, 0.6922], ["O", 0.1291, 0.1234, 0.9889], ["O", 0.0253, 0.2999, 0.9505], ["O", 0.8754, 0.9259, 0.8822], ["O", 0.3308, 0.3617, 0.7633], ["O", 0.9476, 0.8383, 0.7984], ["Al", 0.5863, 0.6078, 0.5516], ["Al", 0.7179, 0.9385, 0.8939], ["Al", 0.878, 0.3349, 0.9293], ["O", 0.7684, 0.2424, 0.4941], ["Al", 0.875, 0.5756, 0.5437], ["Al", 0.8567, 0.5398, 0.8675], ["O", 0.8016, 0.1568, 0.5889], ["O", 0.6823, 0.3074, 0.8372], ["O", 0.2609, 0.771, 0.5038], ["O", 0.4538, 0.5306, 0.9029], ["Al", 0.3558, 0.8715, 0.9192], ["N", 0.5851, 0.546, 0.6077], ["Al", 0.9415, 0.2249, 0.603], ["N", 0.3803, 0.3599, 0.4759], ["O", 0.3969, 0.403, 0.5842], ["O", 0.6173, 0.0451, 0.5922], ["Al", 0.2573, 0.0954, 0.9129]]}, "structure_after_r2scan": {"lattice_angstrom": [[10.99, 0.0, 0.0], [0.0, 10.99, 0.0], [0.0, 0.0, 30.801]], "sites_fractional": [["Si", 0.97, 0.9556, 0.4492], ["Si", 0.267, 0.2716, 0.4467], ["Si", 0.9694, 0.4931, 0.445], ["Si", 0.3163, 0.8015, 0.4565], ["Si", 0.5017, 0.0091, 0.436], ["Si", 0.7124, 0.1994, 0.4471], ["Si", 0.4797, 0.4675, 0.4607], ["Si", 0.7443, 0.7746, 0.4348], ["Ge", 0.1229, 0.3832, 0.4042], ["Si", 0.3677, 0.1353, 0.3993], ["Ge", 0.1363, 0.8678, 0.4083], ["Si", 0.3892, 0.6299, 0.4122], ["Ge", 0.617, 0.3667, 0.4083], ["Si", 0.8757, 0.115, 0.4056], ["Ge", 0.6212, 0.888, 0.3893], ["Si", 0.8691, 0.6311, 0.4004], ["Si", 0.9969, 0.2474, 0.3595], ["Ge", 0.2462, 0.0003, 0.3573], ["Si", 0.0076, 0.75, 0.3583], ["Ge", 0.2563, 0.5146, 0.3602], ["Si", 0.4995, 0.2515, 0.3567], ["Ge", 0.7612, 0.0105, 0.3522], ["Si", 0.4957, 0.7421, 0.3566], ["Ge", 0.7446, 0.4916, 0.3587], ["Si", 0.1236, 0.1264, 0.3122], ["Si", 0.3764, 0.3736, 0.3122], ["Si", 0.1236, 0.6264, 0.3122], ["Si", 0.3764, 0.8736, 0.3122], ["Si", 0.6236, 0.1264, 0.3122], ["Si", 0.8764, 0.3736, 0.3122], ["Si", 0.6236, 0.6264, 0.3122], ["Si", 0.8764, 0.8736, 0.3122], ["Si", 0.9986, 0.0014, 0.2686], ["Si", 0.2514, 0.2486, 0.2686], ["Si", 0.9986, 0.5014, 0.2686], ["Si", 0.2514, 0.7486, 0.2686], ["Si", 0.4986, 0.0014, 0.2686], ["Si", 0.7514, 0.2486, 0.2686], ["Si", 0.4986, 0.5014, 0.2686], ["Si", 0.7514, 0.7486, 0.2686], ["Ge", 0.1236, 0.3736, 0.224], ["Si", 0.3764, 0.1264, 0.224], ["Ge", 0.1236, 0.8736, 0.224], ["Si", 0.3764, 0.6264, 0.224], ["Ge", 0.6236, 0.3736, 0.224], ["Si", 0.8764, 0.1264, 0.224], ["Ge", 0.6236, 0.8736, 0.224], ["Si", 0.8764, 0.6264, 0.224], ["Si", 0.9986, 0.2486, 0.1784], ["Ge", 0.2514, 0.0014, 0.1784], ["Si", 0.9986, 0.7486, 0.1784], ["Ge", 0.2514, 0.5014, 0.1784], ["Si", 0.4986, 0.2486, 0.1784], ["Ge", 0.7514, 0.0014, 0.1784], ["Si", 0.4986, 0.7486, 0.1784], ["Ge", 0.7514, 0.5014, 0.1784], ["Si", 0.1236, 0.1264, 0.1338], ["Si", 0.3764, 0.3736, 0.1338], ["Si", 0.1236, 0.6264, 0.1338], ["Si", 0.3764, 0.8736, 0.1338], ["Si", 0.6236, 0.1264, 0.1338], ["Si", 0.8764, 0.3736, 0.1338], ["Si", 0.6236, 0.6264, 0.1338], ["Si", 0.8764, 0.8736, 0.1338], ["Si", 0.9926, 0.0042, 0.0886], ["Si", 0.2509, 0.2506, 0.0909], ["Si", 0.9953, 0.5003, 0.0901], ["Si", 0.2563, 0.7439, 0.0895], ["Si", 0.5021, 0.9939, 0.0893], ["Si", 0.7605, 0.2451, 0.0903], ["Si", 0.4943, 0.5042, 0.0908], ["Si", 0.7478, 0.7549, 0.0885], ["Ge", 0.1198, 0.3721, 0.0461], ["Si", 0.3812, 0.1276, 0.049], ["Ge", 0.1163, 0.8635, 0.0495], ["Si", 0.3753, 0.6203, 0.0403], ["Ge", 0.6253, 0.3735, 0.0532], ["Si", 0.868, 0.122, 0.0388], ["Ge", 0.6264, 0.8763, 0.0389], ["Si", 0.8746, 0.631, 0.046], ["Si", 0.0291, 0.2265, 0.9999], ["Ge", 0.2318, 0.0115, 0.0102], ["Si", 0.0146, 0.7313, 0.9995], ["Ge", 0.2204, 0.5122, 0.9966], ["Si", 0.5147, 0.2468, 0.0075], ["Ge", 0.7244, 0.0234, 0.9867], ["Si", 0.5165, 0.7258, 0.9952], ["Ge", 0.7306, 0.511, 0.0038], ["Al", 0.2416, 0.4605, 0.5829], ["O", 0.5645, 0.8013, 0.6286], ["Al", 0.0721, 0.1011, 0.6923], ["Al", 0.82, 0.4551, 0.7659], ["O", 0.4726, 0.1623, 0.8156], ["Al", 0.0683, 0.102, 0.8342], ["O", 0.1358, 0.8288, 0.5702], ["O", 0.5678, 0.2314, 0.7393], ["O", 0.1495, 0.0761, 0.5583], ["Al", 0.8559, 0.6683, 0.685], ["O", 0.454, 0.7801, 0.9503], ["Al", 0.3123, 0.4158, 0.8184], ["Al", 0.5823, 0.5941, 0.7453], ["O", 0.1279, 0.9582, 0.8217], ["Al", 0.3705, 0.6294, 0.8675], ["O", 0.7015, 0.7804, 0.9146], ["O", 0.029, 0.1309, 0.6385], ["O", 0.535, 0.9267, 0.7325], ["O", 0.9664, 0.1994, 0.7202], ["N", 0.0349, 0.962, 0.7216], ["O", 0.5293, 0.4793, 0.6997], ["O", 0.6381, 0.7286, 0.7779], ["O", 0.7866, 0.4343, 0.5613], ["Al", 0.7356, 0.436, 0.6197], ["O", 0.6521, 0.4589, 0.7678], ["Al", 0.8257, 0.2538, 0.8451], ["O", 0.8535, 0.8553, 0.4624], ["O", 0.3003, 0.1634, 0.623], ["Al", 0.5769, 0.4134, 0.8685], ["O", 0.3775, 0.158, 0.537], ["Al", 0.5079, 0.9427, 0.6212], ["O", 0.5268, 0.0655, 0.6631], ["Al", 0.3947, 0.921, 0.7615], ["O", 0.3587, 0.382, 0.6689], ["O", 0.0057, 0.5955, 0.6729], ["Al", 0.9238, 0.6776, 0.785], ["Al", 0.0067, 0.2863, 0.7652], ["O", 0.9555, 0.7008, 0.5238], ["Al", 0.6043, 0.6499, 0.9102], ["Al", 0.0847, 0.6813, 0.5604], ["Al", 0.3923, 0.3731, 0.932], ["O", 0.6271, 0.6922, 0.7015], ["O", 0.4576, 0.9069, 0.8154], ["Al", 0.2626, 0.2032, 0.7542], ["O", 0.2375, 0.4443, 0.9438], ["Al", 0.6744, 0.8305, 0.7318], ["Al", 0.316, 0.7782, 0.5574], ["O", 0.4717, 0.406, 0.8251], ["Al", 0.6301, 0.3566, 0.708], ["Al", 0.49, 0.4094, 0.6321], ["Al", 0.8373, 0.9476, 0.8174], ["O", 0.4256, 0.6012, 0.7551], ["Al", 0.049, 0.9521, 0.5504], ["N", 0.9228, 0.8128, 0.9701], ["O", 0.7704, 0.9563, 0.7586], ["O", 0.7878, 0.3684, 0.7153], ["Al", 0.8746, 0.7829, 0.9149], ["O", 0.117, 0.1531, 0.886], ["O", 0.0758, 0.6839, 0.7629], ["O", 0.265, 0.966, 0.9547], ["O", 0.7816, 0.2076, 0.906], ["O", 0.8622, 0.5559, 0.8134], ["N", 0.6297, 0.3108, 0.6456], ["O", 0.0207, 0.9887, 0.4958], ["Al", 0.0049, 0.4739, 0.6334], ["Al", 0.5799, 0.8005, 0.8227], ["Al", 0.6264, 0.1846, 0.9207], ["O", 0.6067, 0.098, 0.4581], ["Al", 0.163, 0.3125, 0.9082], ["Al", 0.8582, 0.2567, 0.6846], ["N", 0.8925, 0.3514, 0.6353], ["O", 0.4402, 0.3586, 0.986], ["O", 0.2362, 0.6206, 0.5714], ["O", 0.9017, 0.3806, 0.8773], ["Al", 0.2438, 0.2789, 0.653], ["O", 0.904, 0.1038, 0.8286], ["O", 0.4781, 0.7318, 0.5421], ["O", 0.888, 0.9209, 0.562], ["O", 0.2188, 0.3696, 0.8596], ["Al", 0.8211, 0.8043, 0.5259], ["O", 0.5174, 0.7049, 0.8626], ["Al", 0.6217, 0.6633, 0.6445], ["O", 0.9154, 0.4601, 0.4933], ["O", 0.2843, 0.7627, 0.88], ["Al", 0.7492, 0.0123, 0.5644], ["O", 0.1533, 0.405, 0.6279], ["O", 0.7835, 0.1069, 0.6772], ["Al", 0.2775, 0.6581, 0.7686], ["Al", 0.5561, 0.287, 0.7966], ["Al", 0.1281, 0.2156, 0.5296], ["O", 0.6498, 0.73, 0.4712], ["O", 0.7773, 0.5934, 0.6434], ["O", 0.195, 0.208, 0.702], ["O", 0.8518, 0.6117, 0.7383], ["N", 0.3367, 0.9912, 0.8781], ["N", 0.4384, 0.8988, 0.4686], ["Al", 0.4749, 0.0439, 0.8505], ["O", 0.2884, 0.5786, 0.821], ["N", 0.6083, 0.1551, 0.9787], ["Al", 0.3672, 0.3121, 0.5335], ["Al", 0.0773, 0.5632, 0.7234], ["N", 0.2648, 0.8253, 0.7758], ["Al", 0.2677, 0.8824, 0.8365], ["O", 0.3686, 0.9236, 0.5868], ["Al", 0.8527, 0.3277, 0.5262], ["O", 0.1286, 0.198, 0.7897], ["Al", 0.8669, 0.9733, 0.7122], ["O", 0.5901, 0.0468, 0.8926], ["O", 0.5307, 0.307, 0.908], ["O", 0.1172, 0.6344, 0.9834], ["Al", 0.5574, 0.8267, 0.5047], ["Al", 0.5118, 0.087, 0.7189], ["O", 0.9189, 0.6465, 0.8944], ["Al", 0.3051, 0.0756, 0.5776], ["O", 0.024, 0.4333, 0.7471], ["O", 0.6871, 0.9075, 0.5251], ["O", 0.1682, 0.199, 0.4756], ["O", 0.7385, 0.6686, 0.5463], ["O", 0.9967, 0.5587, 0.5832], ["O", 0.2984, 0.2329, 0.9279], ["O", 0.9805, 0.2541, 0.5482], ["O", 0.8752, 0.3174, 0.7947], ["O", 0.2052, 0.3536, 0.5416], ["O", 0.3608, 0.0744, 0.7442], ["Al", 0.0886, 0.8689, 0.7686], ["Al", 0.6621, 0.1431, 0.636], ["O", 0.2351, 0.5641, 0.7208], ["O", 0.611, 0.6189, 0.9725], ["Al", 0.3703, 0.471, 0.7192], ["O", 0.795, 0.4256, 0.9624], ["O", 0.6854, 0.5281, 0.8834], ["O", 0.5436, 0.5082, 0.5057], ["O", 0.6871, 0.9086, 0.8371], ["O", 0.8135, 0.8264, 0.6924], ["O", 0.1269, 0.1208, 0.9886], ["O", 0.0175, 0.2933, 0.9506], ["O", 0.8682, 0.9187, 0.8826], ["O", 0.3202, 0.3545, 0.7627], ["O", 0.9374, 0.8303, 0.7987], ["Al", 0.5802, 0.601, 0.5521], ["Al", 0.7103, 0.9341, 0.8948], ["Al", 0.8694, 0.3251, 0.9293], ["O", 0.7664, 0.2395, 0.4933], ["Al", 0.868, 0.5698, 0.5454], ["Al", 0.8471, 0.5316, 0.8688], ["O", 0.7971, 0.1518, 0.5875], ["O", 0.6719, 0.3009, 0.8374], ["O", 0.2587, 0.7668, 0.5027], ["O", 0.4449, 0.5205, 0.9025], ["Al", 0.3477, 0.8656, 0.9196], ["N", 0.5785, 0.5373, 0.6074], ["Al", 0.938, 0.214, 0.6039], ["N", 0.3737, 0.359, 0.474], ["O", 0.3922, 0.3976, 0.5826], ["O", 0.6169, 0.032, 0.5943], ["Al", 0.2473, 0.0895, 0.9131]]}, "definitions": "The barrier for holes is the channel's valence edge less the insulator's, and that for electrons is the insulator's conduction edge less the channel's. By our own rule, the glass's valence edge passes over one filled level for every 20 anions, which in oxides usually puts it 0.2 to 0.7 eV under the highest, and with nitrogen can put it further. Its conduction edge passes over up to as many empty levels that are spread over fewer than ten atoms.", "notes_on_the_results": {"why_null": "On silicon, melts by this potential put the conduction edges of Al₂O₃, AlN and ZrO₂ 0.9 to 1.7 eV below those from internal photoemission. Si₃Ge wasn't compared, but its faces are mostly silicon, so its barriers are left null too where the cations are mostly Al or mostly Zr."}, "run_times": ["r²SCAN and HSE06 on the channel's crystal in our DFT code (8 atoms): 120 s on 16 vCPUs (Intel Xeon).", "melt, quench and vibrations of the glass with PET-MAD, 6 runs (124 atoms): 1,336 to 3,092 s each on 4 vCPUs (AMD EPYC, Intel Xeon).", "r²SCAN relaxation of the glass in our DFT code, 6 runs (124 atoms): 96 to 401 s each on 16 vCPUs (AMD EPYC, Intel Xeon).", "levels of the glass in our DFT code, once with HSE06 and twice with dielectric-dependent PBE0, 6 runs (124 atoms): 102 to 258 s each on 16 vCPUs (AMD EPYC, Intel Xeon).", "melt and quench of the insulator on the channel with PET-MAD, 10 runs (244 atoms): 1,155 to 2,596 s each on 16 vCPUs (AMD EPYC).", "r²SCAN relaxation of the stack in our DFT code, 10 runs (244 atoms): 117 to 360 s each on 16 vCPUs (AMD EPYC, Intel Xeon)."]}